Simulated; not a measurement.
{"formula": "Cu2SiS3", "space_group": "Cc", "property": "Seebeck coefficient against doping and temperature", "of": {"carriers": "holes"}, "method": {"name": "Boltzmann equation at a constant relaxation time, on HSE06's bands with spin–orbit coupling, as our own script fitted them to its levels and r²SCAN's", "program": "The DFT code and BoltzTraP2 26.3.1", "known_error": "In our only tests with gaps over 1 eV in r²SCAN, on three oxides and TiCoSb, whose gaps reach 2.2 eV, it fell short of all 14 measured coefficients, typically by a third."}, "notes": ["BoltzTraP2 interpolated the bands from 441 k-points that symmetry leaves distinct, and misses further points near the edges by about 1 meV.", "Each mass is that of one parabolic band with as many holes and the same conductivity or Seebeck coefficient.", "The values without an axis are for grains of all orientations side by side. In so low a symmetry the axes are the conductivity's principal ones, which are found anew at each doping and temperature.", "While one sign of carrier conducts, the coefficient depends on how the relaxation time changes with energy, and not on its length. The second set of values has scattering in proportion to the density of states, which in doped crystals missed measurements by more, nearly always falling short, and sometimes had the wrong sign.", "Doping only moves the Fermi level in the static crystal's bands, which is crude at 10²¹ per cm³. Phonon drag and polarons are left out, and whether the crystal can be so doped or so heated isn't calculated.", "The remaining notes are on the crystal's structure and ground state.", "A crystal with this formula and space group has been made, but this one began from another, predicted structure, and needn't have the same arrangement of atoms.", "r²SCAN puts Cu's and Ag's filled d levels too high, so such a compound's gap is typically 0.6 to 1.1 eV too narrow, and can close."], "caution": "Some of these results are doubtful; see the notes after them.", "structure": {"cell": {"a": 6.308, "b": 11.103, "c": 6.289, "beta": 71.7}, "sites": [["Cu", "4a", -0.0003, 0.0874, -0.0027], ["Cu", "4a", 0, 0.2549, 0.5], ["Si", "4a", 0.0215, 0.4152, 0.9771], ["S", "4a", 0.3716, 0.4158, 0.8803], ["S", "4a", 0.3868, 0.0757, 0.8526], ["S", "4a", 0.3821, 0.2387, 0.3797]], "relaxed_in": "r²SCAN", "starting_structure": "a calculated one from the Open Quantum Materials Database"}, "values": {"net_doping_per_cm3": [1e+18, 1e+19, 1e+20, 1e+21], "seebeck_coefficient_microvolt_per_K": {"300 K": [601, 404, 219, 84], "600 K": [710, 512, 317, 143], "900 K": [767, 569, 372, 186]}, "seebeck_coefficient_with_scattering_by_density_of_states_microvolt_per_K": {"300 K": [502, 307, 139, 31], "600 K": [623, 426, 234, 79], "900 K": [692, 494, 299, 125]}, "seebeck_coefficient_by_axis_microvolt_per_K": {"best conducting": {"300 K": [594, 397, 212, 76], "600 K": [698, 500, 306, 131], "900 K": [753, 555, 358, 171]}, "second": {"300 K": [601, 404, 216, 73], "600 K": [703, 505, 310, 185], "900 K": [812, 614, 416, 220]}, "third": {"300 K": [649, 453, 271, 122], "600 K": [769, 570, 374, 138], "900 K": [767, 569, 372, 190]}}, "conductivity_over_relaxation_time_1e18_per_ohm_m_s": {"300 K": [0.028, 0.28, 2.7, 21], "600 K": [0.022, 0.22, 2.1, 18], "900 K": [0.018, 0.18, 1.8, 16]}, "conductivity_over_relaxation_time_by_axis_1e18_per_ohm_m_s": {"best conducting": {"300 K": [0.058, 0.58, 5.5, 40], "600 K": [0.043, 0.42, 4.1, 33], "900 K": [0.033, 0.33, 3.2, 28]}, "second": {"300 K": [0.017, 0.17, 1.6, 12], "600 K": [0.013, 0.13, 1.3, 11], "900 K": [0.01, 0.1, 1.1, 11]}, "third": {"300 K": [0.008, 0.08, 0.83, 11], "600 K": [0.01, 0.1, 1.0, 10], "900 K": [0.01, 0.1, 1.0, 9.0]}}, "fermi_level_below_the_valence_band_top_eV": {"300 K": [-0.11, -0.05, 0.02, 0.13], "600 K": [-0.29, -0.17, -0.05, 0.1], "900 K": [-0.5, -0.32, -0.14, 0.06]}, "conductivity_mass_in_electron_masses": {"300 K": [1.0, 1.0, 1.1, 1.3], "600 K": [1.3, 1.3, 1.3, 1.5], "900 K": [1.6, 1.6, 1.6, 1.8]}, "seebeck_mass_in_electron_masses": {"300 K": [2.3, 2.3, 2.4, 2.9], "600 K": [2.7, 2.7, 2.7, 2.9], "900 K": [2.8, 2.8, 2.8, 2.8]}, "highest_power_factor_over_relaxation_time_1e10_W_per_m_K2_s": {"300 K": 16, "600 K": 38, "900 K": 54}, "doping_at_that_power_factor_per_cm3": {"300 K": 5e+20, "600 K": 8e+20, "900 K": 1e+21}, "seebeck_coefficient_at_that_power_factor_microvolt_per_K": {"300 K": 120, "600 K": 156, "900 K": 186}, "gap_of_these_bands_eV": 2.46}, "ground_state": {"method": "r²SCAN", "program": "dft", "energy_above_hull_meV_per_atom": 6, "magnetic_order": "none"}, "notes_on_the_results": {"notes": ["The bands are r²SCAN's, corrected by a fit to HSE06's own levels at 52 k-points. Near the edges the fit misses a point that is left out of it by about 5 meV, on average.", "The bands have a gap of 2.46 eV, against a gap of 1.61 eV in r²SCAN with spin–orbit coupling.", "Within 0.3 eV of their top, the valence bands have maxima at Γ (one valley), at the zone-boundary point k = (0, 1, 0) (one valley, in one spin–orbit branch, 0.11 eV lower), at Γ (one valley, 0.14 eV lower), at Γ (one valley, 0.20 eV lower) and further off at other points. Here k is in the reciprocal axes of the conventional cell. Valleys with a barrier of under 15 meV between them count as one. Where the coupling parts the spins, a valley that is named for a point may lie beside it.", "The highest power factor is sought among the dopings of 10¹⁷ to 10²¹ per cm³ that give the coefficient the carriers' own sign, and leave the Fermi level within 0.5 eV of the gap. At 900 K it is still rising at one of those limits.", "The remaining notes are on the crystal's structure and ground state.", "The crystal's relaxation moved far from the starting structure."]}, "run_times": {"this_property": ["r²SCAN+SOC single point with band energies, 9 runs (12 atoms, 45 k-points): from 13 s (bands at 10 k-points) to 40 s (bands at 62 k-points) on 16 vCPUs, summing to 4.1 min.", "Gaussian-process model of a hybrid's correction to the bands, 4 runs: 3 to 5 s each on 4 vCPUs (AMD EPYC), summing to 15 s.", "HSE06+SOC single point with band energies, 3 runs (12 atoms, 3×3×3 k-mesh, light settings): from 2.3 min to 2.5 min (both of those: bands at 12 k-points) on 16 vCPUs (AMD EPYC), summing to 7.3 min.", "BoltzTraP2, band interpolation and Boltzmann transport (12 atoms, 22 bands, 441 irreducible k-points): 11 s on 4 vCPUs (AMD EPYC).", "BoltzTraP2, band interpolation and search for valleys (12 atoms, 22 bands, 441 irreducible k-points): 5 s on 4 vCPUs (AMD EPYC).", "Together these used 3.1 vCPU-hours."]}}